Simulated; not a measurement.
{"formula": "Fe3Pt", "space_group": "Pm-3m", "property": "relaxed structure and ground state", "method": {"name": "r²SCAN+D4", "program": "dft", "in_general": "The crystal is relaxed with density functional theory in a plane-wave PAW code, using r²SCAN+D4, with spin. That is r²SCAN, a meta-GGA functional, with the D4 correction for dispersion forces. DFT starts from a learned potential's guess (PET-MAD or PET-OMat) where that lies near the starting structure, and from the starting structure too where the guess goes far. A few collinear magnetic orders are tried wherever a moment survives, and the relaxation keeps the starting symmetry unless such an order lowers it. All this is at 0 K, for perfectly ordered crystals, without zero-point energy, spin–orbit coupling or a Hubbard U. D4 adds an attraction between pairs of atoms, whose strength goes by their elements, their numbers of neighbours and their estimated charges, and a term for triples. For many elements the pairs' strength can change abruptly with the number of neighbours, which put steps of up to 40 meV per atom in the energies of their measured crystals as we scaled the cells. Such steps turned up with Be, Na, Mg, K, Ca, Cr, Mn, Fe, Co, Ni, Rb, Sr, Tc, Ru, Pd, In, Sn, Cs, Ba, Eu, Re, Os, Tl and Pb, though seldom with some of them. Smaller ones, of up to about 7 meV per atom, also turned up with some of the other elements, most often Mo and W.", "caveats": ["In our tests, without D4, r²SCAN made most magnetic metals' net moments too large, a few by over half. A weak moment can be several times too large, and even a large one may not be real.", "r²SCAN puts the magnetic metals Cr, Fe and Co too low in energy beside many of their compounds, so one that has been made can seem unstable, most of all where that element is among its competing phases. In our tests, the formation energies of CoSb, Co₂P, Zr₂Co, HfCo₂, FeGe, FeSi and Cr₃Si lay about 0.1 to 0.2 eV per atom above measured ones, but those of Pt's alloys with Cr or Fe (CrPt₃, FePt, FePt₃ and Fe₃Pt) lay about as far below."]}, "notes": ["r²SCAN puts the magnetic metals Cr, Fe and Co too low in energy beside many of their compounds, so one that has been made can seem unstable, most of all where that element is among its competing phases. In our tests, the formation energies of CoSb, Co₂P, Zr₂Co, HfCo₂, FeGe, FeSi and Cr₃Si lay about 0.1 to 0.2 eV per atom above measured ones, but those of Pt's alloys with Cr or Fe (CrPt₃, FePt, FePt₃ and Fe₃Pt) lay about as far below.", "In our tests, without D4, r²SCAN made most magnetic metals' net moments too large, a few by over half. A weak moment can be several times too large, and even a large one may not be real.", "The dispersion term of r²SCAN+D4 can change abruptly with an atom's number of neighbours. As we scaled measured crystals' cells, this put steps of up to 39 meV per atom in the energies of some with Fe. We didn't check this crystal or its elements' references for such a step. One could make its cell and energy wrong."], "values": {"volume_Å3_per_atom": 13.04, "density_g_per_cm3": 11.55, "formation_energy_eV_per_atom": -0.147, "band_gap_eV": 0.0, "magnetic_order": "ferromagnetic", "net_spin_moment_μB_per_formula_unit": 9.33, "largest_atomic_spin_moment_μB": 3.1}, "structure": {"cell": {"a": 3.736}, "sites": [["Fe", "3c", 0, 0.5, 0.5], ["Pt", "1a", 0, 0, 0]], "relaxed_in": "r²SCAN+D4", "starting_structure": "a measured one from the Crystallography Open Database", "before_relaxation": {"space_group": "Pm-3m", "cell": {"a": 3.73}, "sites": [["Fe", "3c", 0, 0.5, 0.5], ["Pt", "1a", 0, 0, 0]]}}, "measured": ["Measured at an unlisted temperature: a = 3.730 Å (Buschow et al., Journal of Magnetism and Magnetic Materials 38, 1, 1983; COD 1523353). The relaxed volume is 0.5% larger."], "notes_on_the_results": {"notes": ["Relaxed Fe₃Pt: space group Pm-3m, 4 atoms in the primitive cell, 13.04 Å³ per atom, 11.55 g/cm³", "Neighbours: Fe has 8 Fe at 2.64 Å and 4 Pt at 2.64 Å [cuboctahedron]. Pt has 12 Fe at 2.64 Å [cuboctahedron]. The shortest Pt–Pt distance is 3.74 Å.", "Formation energy: −0.147 eV per atom, from ferromagnetic bcc Fe (space group Im-3m) and fcc Pt (space group Fm-3m).", "Magnetism: ferromagnetic, with a net moment of 9.33 μB per formula unit (μ₀M = 2.085 T). The moments within atomic spheres, whose radii are about 0.4 of each atom's shortest bond and so grow with it, are Fe 3.10, Pt 0.38 μB.", "This is the lowest state found from nine collinear starts. On the structure relaxed from parallel spins, rougher runs with fewer k-points give the states these energies in meV per Fe, by the share of Fe–Fe pairs that are opposed: parallel, 0; 1/3 at 2.64 Å and 1/3 at 3.73 Å, +126; 1/4 at 2.64 Å and half at 3.73 Å, +141; half at 2.64 Å and 2/3 at 3.73 Å, +186. With each relaxed and with the full k-points, the best other state lies 117 meV per Fe higher. The list leaves out further states, from +188 up.", "Band gap (r²SCAN+D4): none, so it is a metal. The density of states at the Fermi level, averaged over about 0.1 eV, is 0.94 per eV per atom. Its spin polarisation is 76%, in favour of the minority spin."]}, "run_times": {"this_calculation": ["r²SCAN+D4 single point, 11 runs: from 7 s (4 atoms, 256 k-points, spin-polarised) to 56 s (8 atoms, 432 k-points, spin-polarised, light settings) on 4 vCPUs (Intel Xeon), summing to 3.9 min.", "r²SCAN+D4 single point (16 atoms, 256 k-points, spin-polarised, light settings): 6 s on 16 vCPUs (Intel Xeon).", "r²SCAN+D4 relaxation (4 atoms, 686 k-points, spin-polarised, 5 steps): 14 s on 4 vCPUs (Intel Xeon).", "r²SCAN+D4 relaxation, 3 runs (spin-polarised): from 6 s (4 atoms, 4,394 k-points, 5 steps) to 50 s (8 atoms, 350 k-points, 8 steps) on 16 vCPUs, summing to 66 s.", "r²SCAN+D4 single point (4 atoms, 686 k-points, spin-polarised, light settings): 12 s on 4 vCPUs (Intel Xeon).", "r²SCAN+D4 single point with band energies (4 atoms, 4,394 k-points, bands at 146 k-points, spin-polarised): 32 s on 4 vCPUs (Intel Xeon).", "Together these used 39 vCPU-minutes."]}}